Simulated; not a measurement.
{"film": "amorphous In–Ga–Zn oxide (In:Ga:Zn = 4:1:1)", "defect": "one added H", "method": "Plane-wave PAW DFT in VASP 6.6.1, with the potentials In_d, Ga_d_GW, Zn, O and H, at 450 eV, in a periodic amorphous cell of about 72 metal atoms, made self-consistent at the one k-point (¼, ¼, ¼). Each run begins with a rough one in PBEsol, which in a charged cell gives a BRMIX warning, as it starts from neutral atoms. Every run is a single point at a structure that r²SCAN relaxed in our DFT code, in a cell that a learned potential had quenched. A defect's structure is a minimum from a search about one site. It needn't be the lowest there, nor its charge the stable one. The cell has one defect for about 100 O, and a uniform background cancels any charge. Its O are matched to the perfect film's by the least movement, which also names any vacant site, and a distance from the defect is from the nearest of that site and its H. r²SCAN and LAK are meta-GGAs, and HSE06 is a screened hybrid. A quadrupole coupling, as NMR sees it, is C_Q = eQV_zz/h, where V_zz is the largest principal value in size of the electric field gradient at the nucleus, with the atoms at rest and no spin. η is that tensor's asymmetry, from 0 to 1, and near 1 the sign of C_Q means little. Q is 2.85783 for ²H, −25.58 for ¹⁷O, 772 for ¹¹⁵In, 107 for ⁷¹Ga and 122 for ⁶⁷Zn, in mb (Pyykkö, Mol. Phys. 116, 1328, 2018), the last good to 8%. The cores are frozen, so their polarisation is left out. The atoms described are any H, any hydroxyl's O, the nearest metal to any H on metal and, where electrons are trapped, the nearby metal or pair of metals whose spheres gain most s electrons in r²SCAN. Beside an H, those must also match the metals that hold the electrons in our DFT code. If that leaves no O or no metal, the most changed one is added, which is that within 4 Å whose 1s level the defect moves most, up or down. In, Ga and Zn count as bonded to O within 2.65, 2.35 and 2.5 Å, and to H within 2.45, 2.2 and 2.25, and H to O within 1.3.", "film's_making": "The film is modelled by 7 cubic, periodic and stoichiometric cells of 174 atoms, with no surface and no hydrogen of their own. A learned potential cooled each from a melt, at 10 K/ps from 1,900 to 700 K, at no pressure. 1 more of this film's cells was dropped for beginning to crystallise. r²SCAN relaxed the cells to zero pressure, though a cube keeps a shear stress of about 1 GPa, and aged them: it put a vacancy (neutral, and +2) or a proton at each O, or a hydride beside each metal atom, relaxed, undid that and relaxed again, and kept any form that was over 0.04 eV lower with no O–O or metal–metal bond. A wider search can still find lower ones. A sputtered or ALD film isn't made so, and its structure may differ.", "known_errors": "Against PySCF's r²SCAN with all electrons in 11 small molecules, the gradients at In, Ga and Zn were on average 10 to 12% too small with the usual potentials, and 2 to 4% with semicore ones, which free the next s and p shells. With either they were about 4% too small at O, and 3% too large at H. In four cells of amorphous InGaZnO₄, semicore potentials raised In's by 10%, Ga's by 9% and Zn's by 4%. No value here is corrected for that. In five defects' cells with the usual potentials, a cutoff of 600 eV or four k-points moved an element's in r²SCAN by under 1% on average. No larger cell was tried, and no second code has repeated a film.", "lab_check": "Against seven measured couplings of Zn, Ga and O in crystalline oxides and hydroxides, r²SCAN's median miss was 20%, which misses our bar of 15%, LAK's 20% and HSE06's 18%. r²SCAN's were 20 to 26% too small at three Ga, 43% at the one Zn, and up to 17% too large at three O. With semicore potentials, which we tried afterwards, its median miss was 18%. We found none at In or H, or in a film.", "series": "Quadrupole couplings: added H atoms in amorphous In–Ga–Zn oxide (In:Ga:Zn = 4:1:1)", "cell": {"name": "cell 3, site 163", "atoms_with_no_defect": "In48 Ga12 Zn12 O102", "side_Å": 13.18, "film's_density_g/cm³": 6.37}, "charge": "+1", "hydrogen_is": "a hydroxyl", "atoms_within_4_Å_of_the_defect_or_described_below,_by_their_numbers_in_this_cell,_xyz_in_Å": "H 174: 0.00 0.00 0.00; O 145: 0.57 -0.59 -0.53; O 113: -0.33 0.74 2.10; O 158: -0.79 2.02 -0.81; In 40: 1.22 -1.90 1.07; In 4: 1.32 1.16 -1.88; In 28: -0.46 -1.76 -2.14; O 163: 2.40 -0.31 1.67; O 127: -0.31 0.21 -2.92; O 134: -0.71 -2.33 1.86; Ga 55: -1.19 -0.72 2.77; In 24: -0.99 2.66 1.25; In 22: -2.40 0.95 -1.81; O 94: -2.50 -1.10 -1.92; O 119: 2.77 1.93 -0.59; O 79: -0.75 -3.32 -0.81; In 41: 1.64 1.25 2.92; O 76: 0.99 3.01 1.77; O 129: -2.93 -0.68 2.16", "nuclei": [{"nucleus": "²H of atom 174", "is": "a hydroxyl's H", "neighbours_(and_how_many_O_each_metal_has)": "nearest O at 0.977 and 2.25 Å; its O has In at 2.17 Å (5 O), In at 2.24 Å (6 O), In at 2.33 Å (6 O)", "C_Q_MHz": {"r²SCAN": 0.265, "LAK": 0.265, "HSE06": 0.266}, "η": {"r²SCAN": 0.04, "LAK": 0.04, "HSE06": 0.04}}, {"nucleus": "¹⁷O of atom 145", "is": "a hydroxyl's O", "neighbours_(and_how_many_O_each_metal_has)": "In at 2.17 Å (5 O), In at 2.24 Å (6 O), In at 2.33 Å (6 O); H at 0.977 Å", "from_the_defect_Å": 0.98, "in_the_perfect_film": "In at 2.05 Å (5 O), In at 2.08 Å (6 O), In at 2.11 Å (6 O)", "moved_from_there_Å": 0.37, "in_the_perfect_film_in_r²SCAN": {"C_Q_MHz": 4.67, "η": 0.62}, "C_Q_MHz": {"r²SCAN": -5.96, "LAK": -6.32, "HSE06": -5.9}, "η": {"r²SCAN": 0.45, "LAK": 0.39, "HSE06": 0.49}}, {"nucleus": "¹¹⁵In of atom 28", "is": "the most changed metal within 4 Å", "neighbours": "O at 2.07, 2.13, 2.15, 2.16, 2.24 and 2.37 Å; nearest metal Zn at 2.94 Å", "from_the_defect_Å": 2.81, "in_the_perfect_film": "O at 2.08, 2.09, 2.15, 2.16, 2.20 and 2.46 Å; nearest metal Zn at 2.96 Å", "moved_from_there_Å": 0.07, "in_the_perfect_film_in_r²SCAN": {"C_Q_MHz": -112, "η": 0.37}, "C_Q_MHz": {"r²SCAN": 232, "LAK": 233, "HSE06": 242}, "η": {"r²SCAN": 0.74, "LAK": 0.75, "HSE06": 0.76}}], "other_atoms_within_4_Å": {"columns": "the atom (and its neighbours), its distance from the defect in Å, C_Q in MHz in the perfect film in r²SCAN, the same here in r²SCAN, LAK and HSE06, and η here in r²SCAN", "rows": ["O 113 (In2Ga) 2.25 5.20 4.22 3.82 4.47 0.47", "O 158 (In4) 2.31 1.49 1.57 1.59 1.55 0.57", "In 40 (5 O) 2.50 -184 82 83 87 0.10", "In 4 (6 O) 2.57 287 239 237 251 0.93", "O 163 (In4) 2.94 2.46 2.72 2.54 2.83 0.96", "O 127 (In4) 2.94 -2.69 -2.52 -2.36 -2.69 0.99", "O 134 (In2Ga2) 3.07 3.73 3.74 3.49 3.89 0.62", "Ga 55 (4 O) 3.10 16.2 15.3 15.3 15.9 0.28", "In 24 (6 O) 3.10 -128 -141 -139 -147 0.28", "In 22 (6 O) 3.15 -255 -257 -255 -269 0.39", "O 94 (In3Zn) 3.34 2.96 2.92 2.74 3.08 0.39", "O 119 (In3Zn) 3.43 -2.59 -3.15 -2.95 -3.33 0.67", "O 79 (In2Ga) 3.50 4.75 4.76 4.40 5.00 0.64", "In 41 (6 O) 3.57 114 121 119 128 0.80", "O 76 (In3Ga) 3.62 2.59 2.53 2.44 2.60 0.48", "O 129 (In2Ga) 3.70 5.28 5.28 4.84 5.56 0.23"]}, "run_times": ["r²SCAN ground state, with core levels and field gradients, in VASP, 2 runs (174 to 175 atoms): 561 to 621 s each on 16 vCPUs (AMD EPYC).", "LAK ground state, with core levels and field gradients, in VASP (175 atoms): 674 s on 16 vCPUs (Intel Xeon).", "HSE06 ground state, with core levels and field gradients, in VASP (175 atoms): 3,132 s on 16 vCPUs (AMD EPYC)."]}